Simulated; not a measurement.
{"material": "A free film of anatase (I4₁/amd) TiO2 with (101) faces, 6 layers of cations thick, in a 2×1 cell, at its crystal's own lattice, bare, doped with 1 × (1 Al for Ti and 1 F for O) in the cell", "series": ["A free film of anatase (I4₁/amd) TiO2 with (101) faces, 6 layers of cations thick, in a 2×1 cell, at its crystal's own lattice, bare, doped with 1 × (a dopant's neutral group) in the cell. What changes is the dopant.", "A free film of TiO2, 6 layers of cations thick, with 4 in each, at its crystal's own lattice, doped with 1 × (1 Al for Ti and 1 F for O) in the cell. What changes is the phase and its face."], "method": "Plane-wave PAW DFT in VASP 6.6.1, with static nuclei and a 600 eV cutoff, on a neutral periodic film of Ti23AlO47F with 14 Å of vacuum and a dipole correction. It was cut from the crystal's r²SCAN+rVV10 structure (indexed on a cell of 3.775, 3.775 and 9.530 Å at 90.0°, 90.0° and 90.0°), with a face of 7.549 × 5.462 Å at 69.8°. Energies are on a 1×3 k-mesh that is shifted off Γ. Levels are on a 2×2 one with Γ, which can miss a band's edge, and so are HSE06's energies, as differences from r²SCAN+rVV10's. One-shot HSE06 is HSE06's energy and levels on r²SCAN+rVV10's orbitals, without self-consistency. There is no vibrational energy, substrate or electrode. The cell has 24 cation sites, 4 in each layer, so the dopants aren't dilute. At each depth the learned potential PET-MAD, with an electrostatic term of ours, searched their sites and surroundings, from the undoped film's r²SCAN+rVV10 structure. The dopants stay in the named layers of cations, or for an anion beside them, and anything that only balances their charge may lie about a layer further. The middle is only 2 layers under a face's, so it isn't the bulk. It is both central layers, which dopants may share, so the sign of the vacuum's step there can depend on which the search took. r²SCAN+rVV10 relaxed the lowest few, with every atom free and steps from PET-MAD, and the other functionals' values are single points on the lowest that keeps the phase, or failing that the lowest. For the solution energy the undoped film takes up 1 cation of corundum and 1 HF and gives off 1 cation of rutile TiO2 and 0.5 H2O, with molecules as free ones at 0 K. By our own mark, a doped film keeps its phase if the bonds of the half of its cations that lie furthest from the dopants are, as vectors, within 0.16 Å of the undoped film's on average.", "known_errors": ["r²SCAN+rVV10's segregation energies, against 4 estimated from annealed surfaces (Y in ZrO2 and Al2O3, Ca in MgO and Mg in Al2O3): 143% off on average (our mark is 50%), and 3 are too large in size; 4 of 4 have the right sign. This missed our marks. Their trends across dopants, and the solution energies, are unchecked.", "The crystals' ionisation energies in HSE06, one-shot or self-consistent, against 9 from photoemission on oxides and GaN: 7% off on average (our mark is 10%), and 3 are too large in size; the changes between them are 71% off (mark 50%), and 24 of 27 go the right way. This missed our marks.", "A search with twice the effort, from another seed, found a lower form, by over 0.05 eV a cell, in 3 of 35 of the dopants' depths that keep their phase. The largest gain was 1.05 eV a cell, or 70% of their mean solution energy.", "In PBEsol, Quantum ESPRESSO's energies for each area differ from VASP's by 1.1% on average, in 82 of our bare films.", "On average over the 83 of our bare TiO2 films that had both, one-shot HSE06 differs from self-consistent HSE06 by 1.2% in the energy for each area, -0.04 eV (-0.4%) in the ionisation energy and +0.40 eV (+10.1%) in the gap.", "All these functionals put the anatase, brookite and α-PbO₂-type crystals under rutile, but calorimetry has the first two 27 and 7 meV per cation over it (Ranade et al., 2002), so comparisons of TiO2's phases are biased against rutile.", "A dopant's own empty level may be further off. One-shot gaps are wider than self-consistent ones by 10% in TiO2, 32% in CeO2, and within 5% of them in our other compounds that had both.", "A doped film often has several nearly tied forms, and which is lowest can change the vacuum's step by 1 eV, or as much as its whole size."], "thickness_at_the_crystal's_density_nm": 2.11, "segregation_energy_eV_per_Al": {"about": "The film's energy with the dopants there, over that with them in its middle.", "in the top layer": {"r²SCAN+rVV10": -0.23, "r²SCAN": -0.195, "PBEsol": -0.184, "LDA": -0.236, "one-shot HSE06": -0.235, "methods_agree_on_the_sign": "yes"}, "in the second layer": {"r²SCAN+rVV10": -0.05, "r²SCAN": -0.047, "PBEsol": -0.044, "LDA": -0.062, "one-shot HSE06": -0.047, "methods_agree_on_the_sign": "yes"}}, "about_the_edges": "Against the vacuum beside each face. The film's own edges are its last filled and first empty levels, wherever in the film they lie.", "the_undoped_film's_own_edges_eV": {"r²SCAN+rVV10": {"top": {"ionisation_energy": 7.69, "electron_affinity": 5.09}, "bottom": {"ionisation_energy": 7.7, "electron_affinity": 5.1}, "gap": 2.6}, "one-shot HSE06": {"top": {"ionisation_energy": 8.38, "electron_affinity": 4.27}, "bottom": {"ionisation_energy": 8.39, "electron_affinity": 4.28}, "gap": 4.11}}, "about_the_sites": "Coordinations are Hoppe's effective ones, with their weighted bond lengths, and charges are Bader's.", "with_the_dopants": {"in the top layer": {"search": "PET-MAD relaxed 573 starts, of which 0 left the phase, and r²SCAN+rVV10 relaxed 2. Of PET-MAD's starts, 1 came from the forms that like dopants or hosts take. The others ended +0.26 eV from this one.", "r²SCAN+rVV10_change_in_the_bonds_far_from_them_A": 0.01, "that_change_in_each_layer_from_the_top_A": [0.12, 0.06, 0.02, 0.01, 0.01, 0.0], "solution_energy_eV_per_Al": {"r²SCAN+rVV10": -0.622, "r²SCAN": -0.59, "PBEsol": -0.409, "LDA": -0.525, "one-shot HSE06": -0.465, "methods_agree_on_the_sign": "yes"}, "change_from_the_undoped_film_in_the_top's_vacuum_over_the_bottom's_eV": {"r²SCAN+rVV10": 0.09, "r²SCAN": 0.09, "PBEsol": 0.08, "LDA": 0.07}, "the_film's_own_edges_eV": {"r²SCAN+rVV10": {"top": {"ionisation_energy": 7.78, "electron_affinity": 5.16}, "bottom": {"ionisation_energy": 7.7, "electron_affinity": 5.08}, "gap": 2.63}, "one-shot HSE06": {"top": {"ionisation_energy": 8.47, "electron_affinity": 4.34}, "bottom": {"ionisation_energy": 8.39, "electron_affinity": 4.26}, "gap": 4.13}}, "r²SCAN+rVV10_sites": [{"what": "Al", "depth_under_the_top_layer_A": -0.24, "coordination": 4.9, "bond_A": 1.845, "bader_charge_e": 2.52}, {"what": "F", "depth_under_the_top_layer_A": -1.17, "distances_to_those_before_A": [1.81], "as": "1 F on 2 cations at 1.95 Å, -0.81 e"}]}, "in the second layer": {"search": "PET-MAD relaxed 573 starts, of which 0 left the phase, and r²SCAN+rVV10 relaxed 3. Of PET-MAD's starts, 1 came from the forms that like dopants or hosts take. The others ended +0.05 and +0.08 eV from this one.", "r²SCAN+rVV10_change_in_the_bonds_far_from_them_A": 0.01, "that_change_in_each_layer_from_the_top_A": [0.04, 0.13, 0.02, 0.01, 0.01, 0.01], "solution_energy_eV_per_Al": {"r²SCAN+rVV10": -0.442, "r²SCAN": -0.443, "PBEsol": -0.269, "LDA": -0.351, "one-shot HSE06": -0.277, "methods_agree_on_the_sign": "yes"}, "change_from_the_undoped_film_in_the_top's_vacuum_over_the_bottom's_eV": {"r²SCAN+rVV10": 0.07, "r²SCAN": 0.07, "PBEsol": 0.06, "LDA": 0.06}, "the_film's_own_edges_eV": {"r²SCAN+rVV10": {"top": {"ionisation_energy": 7.74, "electron_affinity": 5.1}, "bottom": {"ionisation_energy": 7.68, "electron_affinity": 5.04}, "gap": 2.64}, "one-shot HSE06": {"top": {"ionisation_energy": 8.44, "electron_affinity": 4.28}, "bottom": {"ionisation_energy": 8.38, "electron_affinity": 4.22}, "gap": 4.16}}, "r²SCAN+rVV10_sites": [{"what": "Al", "depth_under_the_top_layer_A": 3.07, "coordination": 6.0, "bond_A": 1.877, "bader_charge_e": 2.53}, {"what": "F", "depth_under_the_top_layer_A": 3.17, "distances_to_those_before_A": [1.88], "as": "1 F on 3 cations at 2.08 Å, -0.83 e"}]}, "in the middle": {"search": "PET-MAD relaxed 573 starts, of which 0 left the phase, and r²SCAN+rVV10 relaxed 3. Of PET-MAD's starts, 1 came from the forms that like dopants or hosts take. The others ended +0.03 and +0.05 eV from this one.", "r²SCAN+rVV10_change_in_the_bonds_far_from_them_A": 0.01, "that_change_in_each_layer_from_the_top_A": [0.0, 0.01, 0.02, 0.13, 0.03, 0.01], "solution_energy_eV_per_Al": {"r²SCAN+rVV10": -0.392, "r²SCAN": -0.395, "PBEsol": -0.225, "LDA": -0.289, "one-shot HSE06": -0.23, "methods_agree_on_the_sign": "yes"}, "change_from_the_undoped_film_in_the_top's_vacuum_over_the_bottom's_eV": {"r²SCAN+rVV10": -0.1, "r²SCAN": -0.1, "PBEsol": -0.08, "LDA": -0.08}, "the_film's_own_edges_eV": {"r²SCAN+rVV10": {"top": {"ionisation_energy": 7.65, "electron_affinity": 4.98}, "bottom": {"ionisation_energy": 7.75, "electron_affinity": 5.09}, "gap": 2.66}, "one-shot HSE06": {"top": {"ionisation_energy": 8.35, "electron_affinity": 4.16}, "bottom": {"ionisation_energy": 8.45, "electron_affinity": 4.26}, "gap": 4.19}}, "r²SCAN+rVV10_sites": [{"what": "Al", "depth_under_the_top_layer_A": 10.93, "coordination": 6.0, "bond_A": 1.882, "bader_charge_e": 2.53}, {"what": "F", "depth_under_the_top_layer_A": 10.81, "distances_to_those_before_A": [1.88], "as": "1 F on 3 cations at 2.08 Å, -0.84 e"}]}}, "r²SCAN+rVV10_structure_with_the_dopants_in_the_top_layer": {"cell_A": [[7.549, 0.0, 0.0], [1.887, 5.125, 0.0], [0.0, 0.0, 33.8]], "fractional_positions": {"O": "0.1745 0.2982 0.7931; 0.0243 0.8902 0.7714; 0.5320 0.8921 0.7705; 0.3539 0.5980 0.7537; 0.8462 0.6116 0.7517; 0.2070 0.1706 0.7227; 0.7087 0.1787 0.7225; 0.5941 0.6133 0.6915; 0.1026 0.6069 0.6908; 0.9561 0.1843 0.6627; 0.4543 0.1852 0.6627; 0.7781 0.8916 0.6478; 0.2786 0.8923 0.6468; 0.6348 0.4695 0.6209; 0.1340 0.4677 0.6203; 0.5286 0.8942 0.5867; 0.0276 0.8926 0.5866; 0.3854 0.4644 0.5603; 0.8856 0.4639 0.5602; 0.7074 0.1757 0.5435; 0.2079 0.1751 0.5434; 0.5648 0.7467 0.5172; 0.0650 0.7465 0.5169; 0.4586 0.1721 0.4831; 0.9584 0.1718 0.4830; 0.8158 0.7429 0.4566; 0.3157 0.7432 0.4565; 0.6379 0.4539 0.4399; 0.1381 0.4538 0.4399; 0.4948 0.0269 0.4133; 0.9948 0.0269 0.4132; 0.3880 0.4542 0.3797; 0.8878 0.4541 0.3797; 0.7444 0.0282 0.3528; 0.2444 0.0283 0.3528; 0.5672 0.7368 0.3366; 0.0673 0.7368 0.3366; 0.4224 0.3164 0.3092; 0.9224 0.3164 0.3092; 0.8128 0.7548 0.2771; 0.3128 0.7549 0.2771; 0.6713 0.3210 0.2485; 0.1713 0.3210 0.2485; 0.4921 0.0377 0.2262; 0.9922 0.0377 0.2262; 0.3451 0.6259 0.2069; 0.8451 0.6260 0.2069", "F": "0.6862 0.2657 0.7919", "Ti": "0.2548 0.9874 0.7674; 0.1187 0.5315 0.7516; 0.6159 0.5376 0.7458; 0.6884 0.2500 0.6677; 0.1857 0.2638 0.6662; 0.0482 0.8197 0.6445; 0.5443 0.8216 0.6427; 0.6176 0.5360 0.5642; 0.1166 0.5400 0.5634; 0.9765 0.1011 0.5402; 0.4757 0.1018 0.5395; 0.5476 0.8153 0.4601; 0.0473 0.8169 0.4598; 0.9071 0.3782 0.4367; 0.4069 0.3782 0.4365; 0.4764 0.1001 0.3555; 0.9763 0.1007 0.3554; 0.8371 0.6576 0.3342; 0.3370 0.6574 0.3341; 0.4027 0.3957 0.2488; 0.9026 0.3959 0.2488; 0.7671 0.9378 0.2325; 0.2671 0.9378 0.2325", "Al": "0.7600 0.9639 0.7643"}}, "run_times": ["a crystal's r²SCAN+rVV10 relaxation in VASP, with steps from PET-MAD, 3 runs (6 to 10 atoms): 218 to 385 s each on 8 vCPUs (AMD EPYC, Intel Xeon).", "a search of the faces with the learned potential PET-MAD, 4 runs (36 to 72 atoms): 168 to 471 s each on 16 vCPUs (AMD EPYC, Intel Xeon).", "a film's r²SCAN+rVV10 relaxation in VASP, with steps from PET-MAD (36 atoms): 1,035 s on 16 vCPUs (AMD EPYC).", "a film's r²SCAN+rVV10 relaxation in VASP, with steps from PET-MAD, 9 runs (72 atoms): 913 to 1,672 s each on 32 vCPUs (AMD EPYC, Intel Xeon).", "a search of the dopants' sites with the learned potential PET-MAD, 12 runs (72 atoms): 149 to 372 s each on 32 vCPUs (AMD EPYC, Intel Xeon).", "a search of the dopants' sites with the learned potential PET-MAD, 3 runs (72 atoms): 20 to 22 s each on 8 vCPUs (Intel Xeon).", "a film's single points in VASP, in r²SCAN+rVV10, r²SCAN, PBEsol and the LDA, with Bader's charges by critic2, 4 runs (72 atoms): 1,675 to 2,383 s each on 32 vCPUs (AMD EPYC, Intel Xeon).", "a film's one-shot HSE06 single point in VASP, after one in r²SCAN+rVV10, 4 runs (72 atoms): 1,336 to 2,706 s each on 32 vCPUs (AMD EPYC, Intel Xeon).", "a crystal's single points in VASP, in r²SCAN+rVV10, r²SCAN, PBEsol and the LDA, with Bader's charges by critic2, 3 runs (6 to 12 atoms): 170 to 283 s each on 8 vCPUs (AMD EPYC).", "a crystal's one-shot HSE06 single point in VASP, after one in r²SCAN+rVV10, 3 runs (6 to 12 atoms): 153 to 351 s each on 8 vCPUs (AMD EPYC, Intel Xeon).", "a molecule's r²SCAN+rVV10 relaxation in VASP, and its single points in the other functionals, 2 runs (2 to 3 atoms): 457 to 496 s each on 16 vCPUs (AMD EPYC)."]}